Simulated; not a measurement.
{"formula": "YAl2", "space_group": "Fd-3m", "property": "the elastic constants, and the bulk, shear and Young's moduli, in HSE06+D3", "method": {"name": "small strains in HSE06, starting from the crystal as relaxed in HSE06+D3", "program": "dft", "run_in": "HSE06+D3", "as_run": ["The DFT code strained the relaxed crystal in HSE06+D3. Its stresses are corrected for a coarse k-mesh by runs of r²SCAN+rVV10. r²SCAN has next to no gap there, so that correction is rough."], "in_general": "The crystal is relaxed in HSE06, with D3 dispersion if its ground state is in HSE06+D3 or has layers, chains or molecules, and strained slightly along each independent direction, in its magnetic order. Each cell's atoms are relaxed on a coarse k-mesh, and r²SCAN's change of stress on a fine one corrects for that, except in magnetic, correlated or nearly gapless insulators. The moduli are Hill's means at 0 K. The DFT code relaxes the crystal and each strained cell's atoms, and gives the stresses. Our own scripts combine them and fit the constants.", "caveats": ["Those differ slightly, which adds to the error of any difference between the runs, and can by itself fail a check."]}, "caution": "Some of these results are doubtful; see the notes after them.", "structure": {"origin_choice": 2, "cell": {"a": 7.732}, "sites": [["Y", "8a", 0.125, 0.125, 0.125], ["Al", "16d", 0.5, 0.5, 0.5]], "relaxed_in": "HSE06+D3", "starting_structure": "a calculated one from the Materials Project"}, "values": {"bulk_modulus_in_HSE06+D3_in_GPa": 93, "shear_modulus_in_HSE06+D3_in_GPa": 78, "Young's_modulus_in_HSE06+D3_in_GPa": 182}, "notes_on_the_results": {"notes": ["The DFT code strained the relaxed crystal in HSE06+D3. Its stresses are corrected for a coarse k-mesh by runs of r²SCAN+rVV10. r²SCAN has next to no gap there, so that correction is rough.", "Elastic constants in GPa (atoms relaxed under strains of about 2%): C₁₁ = 210, C₁₂ = 34.3, C₄₄ = 71.3.", "A polycrystal, by Hill's mean: bulk modulus 93.0 GPa, shear modulus 77.6 GPa, Young's modulus 182 GPa, Poisson's ratio 0.17.", "With 216 k-points on the coarse mesh in place of 125, the bulk and shear moduli are 93.0 and 76.6 GPa, and single strains' stiffnesses move by up to 3%.", "Held at the hybrid's lattice and not its own, and with its atoms relaxed, r²SCAN+rVV10 gives a bulk modulus of 102 GPa and a shear modulus of 78.0 GPa."], "on_the_method": {"caveats": ["With 216 k-points on the coarse mesh in place of 125, the bulk and shear moduli are 93.0 and 76.6 GPa, and single strains' stiffnesses move by up to 3%."]}}, "run_times": {"this_calculation": ["r²SCAN+rVV10 relaxation in a fixed cell for the elastic constants, 3 runs (6 atoms, 13×13×13 k-mesh): from 7 s (1 step) to 38 s (3 steps) on 16 vCPUs, summing to 72 s.", "HSE06+D3 relaxation in a fixed cell for the elastic constants, 2 runs (6 atoms, 5×5×5 k-mesh, 3 steps): 31 to 88 s each on 16 vCPUs.", "r²SCAN+rVV10 single point for the elastic constants, 4 runs (6 atoms): from 5 s (5×5×5 k-mesh) to 6 s (6×6×6 k-mesh) on 4 vCPUs (Intel Xeon), summing to 23 s.", "r²SCAN+rVV10 single point for the elastic constants, 2 runs (6 atoms, 13×13×13 k-mesh): 11 to 12 s each on 16 vCPUs (Intel Xeon).", "HSE06+D3 single point for the elastic constants, 2 runs (6 atoms, 6×6×6 k-mesh): 54 to 91 s each on 16 vCPUs (Intel Xeon).", "Together these used 97 vCPU-minutes."]}}